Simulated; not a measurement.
{"formula": "Mg4Ta2O9", "space_group": "P-3c1", "property": "the optical frequencies, with the atoms that move in each", "method": {"name": "lattice dynamics at Γ, starting from the crystal as relaxed in BLYP", "program": "our DFT code", "run_in": "BLYP", "as_run": ["Our DFT code calculated the vibrations at Γ by perturbation theory in BLYP, for the relaxed crystal."], "in_general": "The harmonic frequencies at the zone centre of the primitive cell are calculated in the ground state's own method and magnetic order, for a metal or an insulator. They leave out the longitudinal shift, anharmonicity and the rest of the zone, so they can't show that a crystal is stable. Against 15 or more crystals' measurements, r²SCAN's and HSE06's highest frequency was typically 2 or 3% off, more if soft. Our DFT code gives the force constants, or VASP the forces on displaced atoms, from which our own scripts take them. The scripts impose the crystal's symmetry and the acoustic sum rule, and find the modes."}, "notes": ["Our DFT code calculated the vibrations at Γ by perturbation theory in BLYP, for the relaxed crystal."], "structure": {"cell": {"a": 5.236, "c": 14.307}, "sites": [["Mg", "4d", "1/3", "2/3", 0.0162], ["Mg", "4d", "1/3", "2/3", 0.308], ["Ta", "4c", 0, 0, 0.1427], ["O", "6f", 0.2888, 0, 0.25], ["O", "12g", 0.028, 0.3444, 0.9154]], "relaxed_in": "BLYP", "starting_structure": "a measured one from the Crystallography Open Database"}, "values": {"lowest_optical_vibration_at_Γ_in_cm⁻¹": 70, "highest_vibration_at_Γ_without_the_longitudinal_shift_in_cm⁻¹": 776}, "notes_on_the_results": {"notes": ["Optical vibrations at Γ in cm⁻¹, each with the element that has the largest share of its kinetic energy: 70 (×2, 70% Ta), 74 (×2, 65% Ta), 109 (×2, 88% Ta), 116 (85% Ta), 174 (74% Ta), 178 (51% Ta), 182 (69% Mg), 193 (×2, 53% O), 195 (91% Mg), 208 (70% Mg), 211 (×2, 46% Mg), 234 (61% Mg), 236 (×2, 84% O), 243 (×2, 87% O), 254 (94% Mg), 272 (78% O), 275 (×2, 56% Mg), 280 (×2, 51% Mg), 289 (×2, 59% Mg), 294 (79% Mg), 296 (×2, 53% O), 298 (71% Mg), 301 (×2, 44% Mg), 310 (×2, 51% O), 323 (64% Mg), 330 (×2, 67% Mg), 331 (×2, 77% Mg), 336 (97% O), 345 (×2, 60% Mg), 353 (×2, 88% O), 355 (86% O), 371 (89% O), 371 (×2, 50% O), 377 (99% O), 387 (×2, 74% O), 389 (×2, 68% O), 391 (89% O), 401 (×2, 79% O), 409 (97% O), 423 (97% O), 440 (97% O), 447 (×2, 96% O), 449 (×2, 96% O), 482 (63% O), 544 (×2, 97% O), 545 (×2, 97% O), 583 (78% O), 583 (×2, 93% O), 586 (×2, 93% O), 598 (97% O), 602 (94% O), 635 (×2, 94% O), 637 (×2, 94% O), 654 (86% O), 721 (99% O), 768 (94% O), 773 (96% O), 776 (97% O). In a polar crystal these are the transverse frequencies.", "Each element's frequency in cm⁻¹, if one of its atoms moved in every primitive cell, all in step, with the other atoms held, as a root mean square over sites and directions: Mg 305, Ta 219 and O 465. The root mean square of all the frequencies at Γ, with the three acoustic ones as zero, is 401 cm⁻¹."]}, "run_times": {"this_calculation": ["Our DFT code, BLYP DFPT Γ-point phonons with their ground state (30 atoms, 36 k-points): 3.6 min on 16 vCPUs (AMD EPYC)."]}}